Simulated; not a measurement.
{"formula": "ZnSb2O4", "space_group": "P4_2/mbc", "property": "quasiparticle band gap", "method": {"name": "G₀W₀ from r²SCAN, without phonons or spin–orbit coupling, but for the values that name the coupling", "program": "dft", "known_error": "In our tests on 25 oxides such as SnO₂, CaO and LaAlO₃, G₀W₀ from r²SCAN missed 12 measured band gaps by 0.4 eV on average, either way, and lay 0.3 above 13 edges of absorption."}, "notes": ["For the gap with spin–orbit coupling, each band edge is moved as the coupling moves it in r²SCAN.", "Excitons absorb light below this gap: by some tens of meV in a covalent semiconductor, by up to several tenths of an eV in an oxide, and by 1 to 4 eV where molecular ions or separate groups, such as NO₂⁻ or VO₄³⁻, hold them.", "The DFT code gives the quasiparticle levels, and our own scripts extrapolate them in plane waves and k-points and interpolate them onto a denser mesh of k-points.", "Coordinates of k are in the reciprocal axes of the conventional cell."], "caution": "Some of these results are doubtful; see the notes after them.", "values": {"band_gap_eV": 4.36, "gap_type": "direct, or nearly so", "valence_top_at": "Γ", "conduction_bottom_at": "Γ", "least_direct_gap_eV": 4.36, "numerical_error_eV": 0.07, "quasiparticle_weight_at_valence_top": 0.78, "quasiparticle_weight_at_conduction_bottom": 0.81, "gap_between_the_same_states_in_r²SCAN_eV": 3.07, "gap_between_the_same_states_with_bare_exchange_eV": 9.6, "band_gap_with_spin_orbit_eV": 4.34, "least_direct_gap_with_spin_orbit_eV": 4.34}, "structure": {"cell": {"a": 8.559, "c": 5.949}, "sites": [["Zn", "4d", 0, 0.5, 0.25], ["Sb", "8h", 0.1633, 0.1782, 0], ["O", "8g", 0.1806, 0.6806, 0.25], ["O", "8h", 0.138, 0.4043, 0]], "relaxed_in": "r²SCAN", "starting_structure": "a measured one from the Crystallography Open Database"}, "ground_state": {"method": "r²SCAN", "program": "dft", "energy_above_hull_meV_per_atom": 0, "band_gap_eV": 3.03, "band_gap_with_spin_orbit_eV": 3.02, "magnetic_order": "none"}, "notes_on_the_results": {"notes": ["Other k-points, in another valley or along a flat band, lie so near an edge in energy that whether the gap is direct is too close to tell. Taken at face value, the valence band is about as high at M as at Γ, and the conduction band is 0.05 eV higher at a point near k = (0.25, 0.25, 0) than at Γ.", "In r²SCAN the valence-band top is at a point near k = (0.32, 0.32, 0), where G₀W₀'s band is too near its own top to tell which is higher.", "On 16 k-points, with the screening and the empty bands cut off at 100 eV, G₀W₀'s gap is an unconverged 3.97 eV. Extrapolating the mesh, from 8 and 16 points, changes that by 0.00 eV. Extrapolating the basis, by runs with harder PAW files and cutoffs of up to 260 eV on a coarser mesh, and by a remainder that is fitted to higher cutoffs in small cells, changes it by +0.39 eV. The numerical error is about ±0.07 eV, mostly from the basis.", "Spin–orbit coupling changes r²SCAN's gap by under 0.02 eV.", "The remaining notes are on the crystal's structure and ground state.", "Learned potentials relaxed some other structures of this formula and put them higher, and DFT didn't calculate them, so one may still be lower."]}, "run_times": {"this_property": ["G₀W₀@r²SCAN quasiparticle energies with their ground state, 3 runs (28 atoms): from 33 s (8 k-points, 1,121 bands, 100 eV screening cutoff) to 42 s (2 k-points, 2,269 bands, 165 eV screening cutoff) on 16 vCPUs (AMD EPYC), summing to 1.8 min.", "G₀W₀@r²SCAN quasiparticle energies with their ground state, 2 runs (28 atoms, 2 k-points): 43 s (1,121 bands, 100 eV screening cutoff) and 73 s (1,237 bands, 105 eV screening cutoff) on 4 vCPUs (AMD EPYC).", "G₀W₀@r²SCAN quasiparticle energies with their ground state (28 atoms, 2 k-points, 4,320 bands, 260 eV screening cutoff): 66 s on 60 vCPUs (Intel Xeon).", "r²SCAN single point with band energies, 2 runs (28 atoms, 24 k-points): 6 s (bands at 1 k-point) and 15 s (bands at 2 k-points) on 4 vCPUs.", "r²SCAN+SOC single point with band energies (28 atoms, 24 k-points, with a search for the band edges over many further k-points): 18 s on 16 vCPUs (AMD EPYC).", "Together these used 1.8 vCPU-hours."]}}